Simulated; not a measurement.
{"formula": "MgSn", "space_group": "Pmmn", "property": "Mössbauer parameters", "of": {"nucleus": "119Sn"}, "method": {"name": "r²SCAN", "program": "dft", "known_error": "In our tests its isomer shifts missed 27 measured ones by 0.12 mm/s on average, and its splittings were typically a quarter off, and too large for tin(II)."}, "notes": ["The parameters are for atoms at rest. Velocities are for the γ ray of 23.87 keV. The splitting has the sign of eQVzz, for the excited level's tabulated quadrupole moment Q of −132 mb (Stone, IAEA, INDC(NDS)-0833, 2021). A site's number counts its element's sites in the structure's order.", "The isomer shift is against CaSnO₃ or SnO₂, from the density at the nucleus by a straight line that is fitted to the measured shifts of 27 sites. How well it ranks similar crystals hasn't been tested.", "Spin–orbit coupling is left out, which can move the gradients at and beside Sn. In our tests it moved some heavy elements' by next to nothing, and Bi's in Bi₂Se₃ by over half.", "The remaining notes are on the crystal's structure and ground state.", "r²SCAN puts grey tin, the reference for Sn, about 0.1 eV per atom too far below white tin, the metal (against the real difference in Mehl et al., arXiv:2010.07168). So a metal's formation energy can be about 0.1 eV too high for each Sn atom, as our fit to measured intermetallics also finds, with a wide scatter. That changes its energy above the hull only where elemental Sn is a competing phase."], "caution": "The crystal's structure or ground state is in some doubt; see the notes after the results.", "values": {"sites": {"Sn1": {"isomer_shift_mm_per_s": 2.35, "quadrupole_splitting_mm_per_s": 1.66, "Vzz_1e21_V_per_m2": -19.0, "asymmetry": 0.55, "Vzz_axis": "along c"}, "Sn2": {"isomer_shift_mm_per_s": 2.42, "quadrupole_splitting_mm_per_s": 2.15, "Vzz_1e21_V_per_m2": -25.9, "asymmetry": 0.08, "Vzz_axis": "at 40° to its shortest bond (to Mg)"}}, "mean_isomer_shift_mm_per_s": 2.4}, "structure": {"origin_choice": 2, "cell": {"a": 3.547, "b": 16.705, "c": 4.898}, "sites": [["Mg", "2a", 0.25, 0.25, 0.1328], ["Mg", "4e", 0.25, 0.5849, 0.6108], ["Sn", "2b", 0.25, 0.75, 0.3635], ["Sn", "4e", 0.25, 0.0766, 0.8888]], "relaxed_in": "r²SCAN", "starting_structure": "a calculated one from the Alexandria database"}, "ground_state": {"method": "r²SCAN", "program": "dft", "energy_above_hull_meV_per_atom": 125, "magnetic_order": "none"}, "notes_on_the_results": {"notes": ["By Löwdin's projections, Sn1's valence shell holds 1.77 s and 3.47 p electrons, of which the p orbital along the axis of Vzz holds 1.44 electrons, and the two across it 1.02 each on average; Sn2's valence shell holds 1.76 s and 3.31 p electrons, of which the p orbital along the axis of Vzz holds 1.50 electrons, and the two across it 0.90 each on average. These counts move charge from anions to cations, so they compare only between sites with like neighbours, and to about 0.03 electron. In our tests such counts followed large changes of a gradient, but not always those of about 10%. In a few test crystals an s electron was worth about +3.6 mm/s of shift, and a p electron −0.4.", "The remaining notes are on the crystal's structure and ground state.", "Another structure of this formula, one from the Materials Project in space group R-3m, lies 21 meV per atom below the crystal."]}, "run_times": {"this_property": ["r²SCAN single point with electric field gradients (12 atoms, 660 k-points): 14 s on 16 vCPUs (Intel Xeon).", "r²SCAN single point with electric field gradients (12 atoms, 280 k-points): 38 s on 4 vCPUs (Intel Xeon).", "r²SCAN single point (12 atoms, 280 k-points): 57 s on 4 vCPUs (Intel Xeon).", "Together these used 10 vCPU-minutes."]}}